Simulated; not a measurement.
{"material": "amorphous Ge₃₄Sb₁₃Se₃₀Te₂₃", "nominal_atomic_percent": {"Ge": 34.0, "Sb": 13.0, "Se": 30.0, "Te": 23.0}, "how_its_cells_were_made": "A learned potential (a NEP) cooled 6 melts of about 100 atoms (starting temperature 1200 K) at 0.7 K/ps, under 0.3 GPa, and another, PET-MAD, annealed them. VASP, in r²SCAN+rVV10 without spin, then relaxed each glass's atoms and volume at 0 K. The melts were cooled under a load, which was chosen to bring six trial glasses near their measured densities. So fast a quench leaves more disorder than a real glass has, and the composition may really crystallise or unmix.", "cell": "Number 2 of 6. One cell's values scatter about the glass's.", "atoms_in_the_cell": {"Ge": 34, "Sb": 14, "Se": 30, "Te": 23}, "structure": {"method": "A learned potential's quench, last relaxed in r²SCAN+rVV10 by our DFT code.", "cubic_cell_side_angstrom": 14.52, "positions_angstrom": {"Ge": [[8.49, 0.48, 1.48], [2.46, 4.7, 9.31], [11.25, 12.84, 14.06], [13.37, 13.05, 10.41], [13.82, 11.29, 0.07], [1.35, 6.45, 8.01], [12.96, 7.06, 4.79], [7.33, 14.04, 10.57], [6.18, 9.01, 5.72], [3.12, 10.83, 1.65], [10.8, 1.9, 6.78], [3.38, 8.06, 0.54], [9.36, 5.34, 10.7], [4.04, 10.42, 12.92], [14.07, 2.68, 2.22], [10.6, 12.98, 9.5], [3.0, 7.88, 6.86], [1.0, 1.05, 10.13], [6.35, 3.44, 9.64], [13.21, 11.06, 7.39], [12.85, 4.31, 6.79], [0.49, 10.01, 8.73], [4.93, 4.84, 4.19], [1.65, 2.23, 6.25], [0.12, 0.92, 7.79], [5.36, 2.67, 2.66], [5.48, 13.51, 12.32], [10.75, 12.3, 3.49], [5.32, 8.6, 3.37], [13.32, 13.52, 6.81], [1.19, 4.77, 0.2], [12.55, 6.27, 1.28], [9.14, 14.11, 13.81], [4.16, 13.77, 8.87]], "Sb": [[2.13, 0.04, 1.7], [6.35, 13.43, 1.9], [0.89, 11.34, 4.46], [9.76, 3.47, 3.49], [3.7, 3.48, 12.51], [8.64, 5.95, 4.62], [7.87, 12.01, 5.97], [10.64, 8.76, 10.63], [0.12, 6.1, 12.67], [8.01, 5.97, 12.98], [8.28, 1.82, 5.4], [8.49, 10.16, 11.86], [6.59, 7.99, 11.4], [12.71, 3.93, 12.45]], "Se": [[5.01, 11.38, 11.01], [3.18, 12.75, 3.33], [8.84, 7.27, 9.35], [11.71, 5.64, 10.7], [10.93, 13.97, 6.79], [13.51, 7.77, 14.25], [11.36, 6.15, 6.59], [0.74, 3.49, 10.46], [0.64, 10.33, 2.06], [5.41, 11.26, 6.21], [11.23, 7.34, 2.91], [11.07, 10.75, 8.37], [2.35, 8.76, 12.91], [8.85, 3.46, 9.37], [14.15, 0.32, 11.9], [13.28, 13.74, 0.38], [7.34, 12.51, 13.9], [2.62, 10.07, 7.69], [12.51, 2.68, 5.08], [11.7, 11.78, 11.95], [10.36, 0.24, 2.91], [8.21, 12.12, 9.4], [3.81, 5.64, 11.0], [0.59, 2.5, 14.42], [0.05, 5.29, 2.33], [6.55, 6.32, 2.9], [3.12, 12.24, 14.14], [3.31, 0.77, 10.66], [0.53, 5.06, 6.22], [14.22, 7.76, 9.08]], "Te": [[7.81, 3.06, 1.41], [11.25, 10.78, 1.16], [8.75, 9.32, 6.2], [9.87, 8.08, 13.46], [12.41, 2.64, 8.78], [2.04, 2.31, 3.4], [13.76, 13.61, 4.18], [12.79, 9.86, 5.09], [0.93, 11.43, 10.81], [5.75, 0.66, 4.32], [6.42, 2.89, 12.36], [2.51, 14.11, 6.74], [9.4, 0.89, 11.6], [3.78, 5.2, 0.43], [5.42, 7.41, 7.65], [8.04, 11.46, 3.13], [5.85, 8.93, 14.23], [3.77, 3.35, 7.57], [6.48, 0.91, 8.49], [4.47, 1.23, 0.54], [2.88, 7.81, 4.25], [11.1, 4.44, 0.17], [6.92, 4.24, 6.19]]}}, "density": {"method": "The volume that VASP's r²SCAN+rVV10 gave after the learned potential's quench.", "known_error": "It was about 4% under the measured density in 32 chalcogenide glasses and films.", "g_per_cm3": 5.14}, "thermal_conductivity": {"method": "Calculated by the harmonic theory of Allen and Feldman, in r²SCAN+rVV10 without spin, by our plane-wave PAW DFT code. That relaxed the cell's atoms again at its volume, to 0.003 eV/Å, and found its force constants by perturbation theory, at 300 eV and Γ. They were interpolated to 4×4×4 wavevectors, with the long-ranged forces of the Born charges. A mode's diffusivity sums its couplings to the others by the heat flux, and we gave that sum's delta function a Gaussian's standard deviation of 0.35 meV, which is four spacings of the lower half of the modes. The modes have Bose–Einstein statistics, and the structure is frozen at every temperature. Anharmonicity, the long free paths of sound waves, any electrons' heat and a film's interfaces are left out.", "known_error": "It usually reads low, and it failed its check on changes. For about 35 chalcogenide glasses and films at room temperature, it gave a median of about 0.75 of the measured value, and 0.6 to 1.15 for eight in ten. Most bulk selenides read about 0.7, as did Ge₂Sb₂Te₅, the best-measured film, while one laboratory's films and two Te-rich glasses mostly read high. It followed the changes among bulk Ge–Ga–Se glasses, but among like tellurides it did worse than assuming none. Other temperatures are unchecked, and many such glasses soften or crystallise below 600 K.", "at_300_k_w_per_m_k": 0.149, "along_x_y_and_z_at_300_k_w_per_m_k": [0.157, 0.152, 0.139], "by_temperature_w_per_m_k": {"100 K": 0.137, "150 K": 0.144, "200 K": 0.147, "250 K": 0.149, "300 K": 0.149, "400 K": 0.15, "500 K": 0.151, "600 K": 0.151}}, "dielectric_response": {"method": "Perturbation theory in r²SCAN+rVV10 by our DFT code, on one shifted k-point, with the ions' part from the harmonic modes at Γ. One soft mode can dominate that part in a cell.", "known_error": "These weren't checked against measurements, and defect levels in a quenched cell's gap can inflate them. In 99 chalcogenide cells the electronic constant was a median 6% above that of a method in VASP, and the static one 9%. In this cell, the program warned that the k-points may be too few for this response.", "electronic_dielectric_constant": 13.6, "static_dielectric_constant": 26.4, "mean_born_charges_e": {"Ge": 1.98, "Sb": 2.19, "Se": -2.07, "Te": -1.55}}, "run_times": ["r²SCAN+rVV10 relaxation, perturbation theory with a field and Allen–Feldman sums in our DFT code (101 atoms): 1,099 s on 16 vCPUs (AMD EPYC)."]}